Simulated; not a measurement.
{"formula": "SnGeO3", "space_group": "P2_1/c", "property": "lattice thermal conductivity", "of": {"temperature_K": 300}, "method": {"name": "harmonic phonons by finite displacements in r²SCAN+rVV10", "program": "Our DFT code for the forces and phonopy 4.13 for the interpolation, with our own scripts for the force constants and sums", "known_error": "In our tests of r²SCAN, 11 of 136 crystals with a measured structure had an imaginary mode, and in 7 crystals whose lowest mode was at 20i to 73i cm⁻¹, VASP's lay within 9 cm⁻¹ of it."}, "notes": ["Wavevectors q are in the reciprocal axes of the conventional cell.", "The values leave out spin–orbit coupling.", "The remaining notes are on the crystal's structure and ground state.", "The gap in r²SCAN+rVV10 is typically 20 to 30% too narrow, by our tests."], "caution": "The crystal's structure or ground state is in some doubt; see the notes after the results.", "structure": {"cell": {"a": 6.874, "b": 9.084, "c": 5.8, "beta": 104.42}, "sites": [["Sn", "4e", 0.1307, 0.0793, 0.2857], ["Ge", "4e", 0.2852, 0.7367, 0.5172], ["O", "4e", 0.1024, 0.6236, 0.9642], ["O", "4e", 0.1573, 0.5687, 0.4745], ["O", "4e", 0.435, 0.7427, 0.8121]], "relaxed_in": "r²SCAN+rVV10", "starting_structure": "a calculated one from the Alexandria database"}, "values": {"conductivity_W_per_m_K": null}, "ground_state": {"method": "r²SCAN+rVV10", "program": "our DFT code", "energy_above_hull_meV_per_atom": 128, "magnetic_order": "none"}, "notes_on_the_results": {"notes": ["No conductivity was calculated, since the Boltzmann equation needs every phonon to be real.", "There are imaginary modes at 1 of the 8 wavevectors that were calculated. The lowest calculated mode is 15i cm⁻¹ at q = (1/2, 0, 0). It has 42% of its kinetic energy on Sn, 35% on Ge and 23% on O, and moves the atoms mostly along b. O moves furthest. So the crystal would probably distort at 0 K, unless zero-point motion prevents it. Heat can make such a structure stable, which harmonic phonons can't show.", "The remaining notes are on the crystal's structure and ground state.", "Another structure of this formula, one from OQMD in space group R-3, lies 106 meV per atom below the crystal."]}, "run_times": {"this_property": ["Our DFT code, r²SCAN+rVV10 single point, 139 runs: from 13 s (20 atoms, 96 k-points) to 49 s (40 atoms, 48 k-points) on 16 vCPUs (AMD EPYC), summing to 73 min.", "Our DFT code, r²SCAN DFPT permittivity and Born charges with their ground state (20 atoms, 40 k-points, further k-points of its own for the field's response): 44 s on 16 vCPUs (AMD EPYC).", "phonopy, phonon spectrum and thermal properties from given force constants (20 atoms): 12 s on 4 vCPUs (Intel Xeon).", "phonopy, phonon density of states from given force constants (20 atoms): 3 s on 4 vCPUs (Intel Xeon).", "Together these used 20 vCPU-hours."]}}